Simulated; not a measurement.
{"formula": "La8AsP3Se4", "space_group": "R-3m", "property": "plasma frequency and Fermi velocity", "method": {"name": "r²SCAN+rVV10", "program": "The DFT code and BoltzTraP2 26.3.1", "known_error": "In our tests on 28 metals, its plasma frequencies missed the measured ones by 13% in the median and were mostly too high, most of all in the magnets Fe and FeSn, at 1.7 and 2.6 times the measured."}, "notes": ["BoltzTraP2 interpolated the bands from 2496 irreducible k-points. The sums over the Fermi surface are at 300 K, without spin–orbit coupling. The plasma frequency is Drude's, unscreened. All electrons are taken to have one mean free path λ, which isn't calculated. Correlations that make electrons heavier are left out."], "structure": {"cell": {"a": 8.574, "c": 21.181}, "sites": [["La", "6c", 0, 0, 0.2553], ["La", "18h", 0.1648, 0.8352, 0.5878], ["As", "3a", 0, 0, 0], ["P", "9e", 0.5, 0, 0], ["Se", "3b", 0, 0, 0.5], ["Se", "9d", 0.5, 0, 0.5]], "relaxed_in": "r²SCAN+rVV10", "starting_structure": "a calculated one from the Alexandria database"}, "values": {"plasma_frequency_eV": 3.78, "rms_fermi_velocity_1e5_m_per_s": 6.25, "resistivity_times_mean_free_path_1e-16_ohm_m2": 22.6, "lowest_plasma_frequency_eV": 3.55, "highest_plasma_frequency_eV": 3.9, "resistivity_times_mean_free_path_along_best_axis_1e-16_ohm_m2": 21.7, "resistivity_times_mean_free_path_along_worst_axis_1e-16_ohm_m2": 24.9}, "ground_state": {"method": "r²SCAN+rVV10", "program": "dft", "energy_above_hull_meV_per_atom": 1, "magnetic_order": "none"}, "notes_on_the_results": {"notes": ["The plasma frequency is 3.90 eV in the ab plane and 3.55 along c, with a root mean square of 3.78. On their own k-mesh, these sums have 0.39 states per eV and atom at the Fermi level.", "The resistivity times λ is 21.7 × 10⁻¹⁶ Ω m² in the ab plane and 24.9 along c, with a harmonic mean of 22.6."]}, "run_times": {"this_property": ["r²SCAN+rVV10 single point with band energies, 12 runs (16 atoms, 5×5×5 k-mesh): from 12 s (bands at 32 k-points) to 4.1 min (bands at 891 k-points) on 16 vCPUs, summing to 19 min.", "BoltzTraP2, band interpolation and Boltzmann transport, 6 runs (16 atoms, 6 bands): from 4 s (32 irreducible k-points) to 35 s (2,496 irreducible k-points) on 4 vCPUs (Intel Xeon), summing to 58 s.", "Together these used 5.1 vCPU-hours."]}}